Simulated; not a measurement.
{"formula": "ZnVF6", "space_group": "P-1", "property": "magnetic ordering temperature, exchange couplings and magnons", "method": {"name": "r²SCAN+U (U = 1 eV on V) fit to collinear orders' energies, with a classical Monte Carlo", "program": "The DFT code and UppASD 6.0.2", "known_error": "On oxides and fluorides with a U it was mostly too low, and came within a quarter of the measured ordering temperature for 7 of 9 in our first test but only 1 of 11 in a second, where it gave 0.1 to 2 times the measured one, and it was far too high for a ferromagnetic iodide."}, "notes": ["These values belong to the calculated collinear order, which may well not be the real one, and another order would have others.", "The couplings are from the energies of collinear orders, with the relaxed crystal held. 20 runs were made, in cells of up to 32 atoms. The k-meshes have 24 to 60 points.", "The model leaves out anisotropy, which can hold a collinear order against a small gain.", "The Curie–Weiss temperature is much rougher than an ordering temperature, and can have the wrong sign where couplings compete.", "A coupling's neighbours are the number of such pairs that an atom of its first site has, on average.", "With the same couplings, quantum spins S would have mean-field and Curie–Weiss temperatures (S + 1)/S times as large as these classical ones.", "With a U the couplings and magnons may still be too strong. Classical spins order too low, which can hide that in the temperature.", "The remaining notes are on the crystal's structure and ground state.", "In our tests on five chlorides and bromides, the gap in r²SCAN with a U was up to 1.5 eV too narrow. We have tested no fluoride, whose gap may be several eV too narrow.", "r²SCAN+U can choose the wrong magnetic order, or give one to a crystal that really has none.", "A U can give moments to a compound with one d electron that really has none, as it does the metal SrVO₃, and VO₂, whose ions really pair.", "With a U, an order of the d orbitals can distort a crystal far more than it really does."], "caution": "The crystal's structure or ground state is in some doubt; see the notes after the results.", "structure": {"cell": {"a": 5.01, "b": 5.016, "c": 5.332, "alpha": 62.79, "beta": 62.13, "gamma": 60.52}, "sites": [["Zn", "1a", 0, 0, 0], ["V", "1h", 0.5, 0.5, 0.5], ["F", "2i", 0.1365, 0.7385, 0.7426], ["F", "2i", 0.268, 0.6219, 0.2577], ["F", "2i", 0.3834, 0.1448, 0.7347]], "relaxed_in": "r²SCAN+U (U = 1 eV on V)", "starting_structure": "a calculated one from the Materials Project"}, "values": {"curie_temperature_K": null, "mean_field_temperature_K": null, "curie_weiss_temperature_K": 2.6, "model_keeps_the_order": false, "magnon_bandwidth_meV": null, "mean_spins_with_what_they_induce_μB": {"V": 1.0}, "chief_couplings": [{"pair": "V–V", "distance_Å": 5.01, "neighbours": 2, "J_meV": 0.19}, {"pair": "V–V", "distance_Å": 5.01, "neighbours": 2, "J_meV": 0.06}, {"pair": "V–V", "distance_Å": 5.05, "neighbours": 2, "J_meV": -0.08}, {"pair": "V–V", "distance_Å": 5.34, "neighbours": 2, "J_meV": 0.11}, {"pair": "V–V", "distance_Å": 5.34, "neighbours": 2, "J_meV": 0.07}, {"pair": "V–V", "distance_Å": 5.4, "neighbours": 2, "J_meV": 0.0}, {"pair": "V–V", "distance_Å": 7.31, "neighbours": 2, "J_meV": 0.0}]}, "ground_state": {"method": "r²SCAN+U", "program": "dft", "energy_above_hull_meV_per_atom": 0, "magnetic_order": "ferromagnetic", "kind_of_order_is_decided_in_this_method": false}, "notes_on_the_results": {"notes": ["They are fitted to E = −Σ J e·e over pairs of unit vectors, so a positive J favours parallel spins. There are 7 couplings, out to 7.3 Å, which take in those of longer bonds. The fit misses the energies by 0.00 meV per spin, where those energies span 0.70 meV per spin.", "All of one atom's couplings add up to: V +0.68 meV.", "Cooled in UppASD, the model ends in a spiral with a period of about 24 Å, 0.01 meV per spin below this order. That gain is 1.7% of the cooled state's energy. In that state the V–V pairs at 5.01 Å that are parallel in this order have a mean cosine of +0.81, and the V–V pairs at 5.05 Å that are parallel in this order have a mean cosine of +0.36.", "In a classical Monte Carlo (UppASD) the cooled state orders at 1.6 K, against 2.7 K in mean field. Since that state isn't the collinear order that was calculated, neither of its temperatures is given as a value.", "The remaining notes are on the crystal's structure and ground state.", "The crystal's relaxation began in space group R-3 with 8 atoms in the primitive cell, and didn't keep that symmetry.", "The magnetic order is undecided, since the lowest states are too close to rank with confidence.", "The gap depends on the order: in r²SCAN+U and on the same k-points, another state, with opposed spins and no net moment, has a gap that is 0.06 eV wider."]}, "run_times": {"this_property": ["r²SCAN+U single point, 20 runs (spin-polarised): from 7 s (16 atoms, 60 k-points) to 39 s (32 atoms, 36 k-points) on 16 vCPUs, summing to 4.2 min.", "UppASD, classical Heisenberg Monte Carlo temperature scan with the model's ground state (1 spin and 7 couplings per cell, supercells of some thousands of spins): 29 s on 16 vCPUs (AMD EPYC).", "Together these used 75 vCPU-minutes."]}}